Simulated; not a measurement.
{"title": "HCl adding across the Si–N back bond of (*NH)(*O)₂SiF, on α-cristobalite SiO₂(101) with 4.9 single silanols per nm²", "sort": "addition across a back bond", "process": "chemical etching, by neutral molecules or atoms in a vacuum, with no ions, light or solvent", "equation": "(*NH)(*O)₂SiF + HCl(g) → (*O)₂SiClF···*NH₂", "notation": "A star marks an atom that is bound to the rest of the solid, a dot a dangling bond, and (g) one molecule or atom in the gas.", "surface": "α-cristobalite SiO₂(101) with 4.9 single silanols per nm². NH took the place of one of the O atoms that bind the reacting atom to the solid. On the reacting Si atom, F took the place of OH.", "molecules": ["HCl, hydrogen chloride"], "series": [{"series": "A molecule breaks one of a surface atom's bonds (the proton's relay: none; the surface: α-cristobalite SiO₂(101) with 4.9 single silanols per nm²; the site: 1; the bond: to *NH (a back bond); the atom's end groups: F; the atom's bonds to the solid: 3; the atom's replaced neighbours: 1 NH)", "what_changes": "the etchant", "here": "HCl"}, {"series": "A molecule breaks one of a surface atom's bonds (the etchant: HCl; the proton's relay: none; the surface: α-cristobalite SiO₂(101) with 4.9 single silanols per nm²; the site: 1; the atom's end groups: F; the atom's bonds to the solid: 3; the atom's replaced neighbours: 1 NH; the kind of bond: one to the solid)", "what_changes": "the bond", "here": "to *NH (a back bond)"}, {"series": "A molecule breaks one of a surface atom's bonds (the etchant: HCl; the proton's relay: none; the surface: α-cristobalite SiO₂(101) with 4.9 single silanols per nm²; the site: 1; the atom's end groups: F; the atom's bonds to the solid: 3; the kind of bond: one to the solid)", "what_changes": "the atom's replaced neighbours, and where an atom has unlike bonds the one that breaks", "here": "1 NH, bond to *NH (a back bond)"}], "method": {"slab": "The slab was cut from the bulk crystal, with two sheets of tetrahedra. Its lowest layers are held at the bulk's places, and their cut bonds are capped with H. Its top was annealed with the learned potential PET-MAD-S 1.6, and r²SCAN+rVV10 then chose among several forms. For this record DFT relaxed all but the 40 held atoms of the slab's 112 (Si₃₂NH₁₆O₆₂F), in a periodic cell of 12.86 by 12.86 Å at 99° (1.63 nm²) that is 22.5 Å high.", "dft": "Plane-wave PAW DFT, with a cutoff of 570 eV (around which the plane waves fade out), the Γ point alone, Gaussian smearing of 0.01 eV and a dipole correction. Each gas is one molecule in a box, at the same cutoff. Structures were converged on r²SCAN+rVV10's own forces, to 0.03 eV/Å unless a doubt says otherwise, by our optimiser, in which a learned potential only chooses the next point. Each energy is then a single point with a search for lower electronic states, magnetic ones included. The values in HSE06-D3(BJ), rev-vdW-DF2, RPBE and ωB97M-V are such single points on r²SCAN+rVV10's structures, and not those methods' own minima or saddles. RPBE has no dispersion term, so can put a state that dispersion binds, as it does a large adsorbed molecule, far too high.", "search": "Paths were searched with the potential PET-MAD (PET-MAD-S 1.6, learned from r²SCAN without spin), with D3(BJ) added. From 1 choice of reacting atoms it relaxed 152 poses with the bonds half made, tried to climb from 2 of them to saddles, and drove the bonds from 16 other starts, and found 18 paths, repeats included. 2 of the lowest paths were then tried in DFT. The record gives one that runs downhill from the gas if there is one, and otherwise the lowest, preferring those without side reactions. Each saddle has a negative curvature in DFT, and was followed down on both sides. A lower path, or another reaction altogether, may exist. Any barrier between the gas and the path's start wasn't searched for in DFT. Beside those counts, a second search from 22 new starts, with another learned potential, offered DFT one further path. The lowest product was also sought by a second search, from new starts. DFT also relaxed an adsorbed form that an earlier search had met on this surface, for this step or another. That gave the adsorbed complex.", "clusters": "A value “on a cluster” is the slab's in ωB97M-V, plus the named method's less ωB97M-V's on H7ClFNO2Si2, which is cut from each structure around the reacting atoms, with H on its 5 cut bonds. A gas is its own cluster. Those runs are the DFT code's, all-electron and scalar-relativistic, with the functionals in x2c-TZVPPall with added diffuse functions, and with no counterpoise correction. CCSD(T) is on restricted Hartree–Fock orbitals, with a frozen core and frozen natural orbitals, in x2c-TZVPPall, and MP2 adds the step to x2c-QZVPPall with diffuse functions, without extrapolating. Whatever the cluster leaves out, such as most of a molecule's binding by dispersion, stays the hybrid's. As a test of the cut, the change from r²SCAN+rVV10 to ωB97M-V in the barrier differs by 0.05 eV between cluster and slab, or 6% of that value. The lowest product has a cluster of its own, around its reacting atoms and any other changed bonds, which is cut from the surface before the step too. No test of that cut is given.", "zero_point_terms": "They are harmonic, from the vibrations of 9 atoms at and around the reacting bonds, with all the others held.", "warnings": "The optimiser's points go through the program's interface for dynamics, which can warn of a trajectory's energy whenever the search jumps to an unrelated structure. A real change of electronic state at a given structure shows against its single point, and is then listed as a doubt."}, "known_errors": ["Where 17 saddles from the same search were set against experiments, mostly for small molecules on silicon and metals, r²SCAN+rVV10's energy from the gas was off by 0.38 eV on average (70% of their mean size), and too low in 16. Against seven measured activation energies of eliminations from silanes, halodisilanes and germanes in the gas, r²SCAN+rVV10 with zero-point terms was off by 0.18 eV on average (8%), and missed our mark on the changes between like reactions (0.28 eV off, or about 100% of their mean size). On those molecules ωB97M-V (7%) and CCSD(T) (5%) met our marks. The highest step of one atom's removal didn't predict the measured activation energies of eight whole etches of Si and SiO₂, and missed our mark. Three of those, all by halogens or their atoms, had a stage for which no path to a stable product was found, and the other five were off by 0.8 eV on average (about 80%).", "In a random 44 steps with a whole barrier, a harder search from another seed moved that by a mean 0.04 eV (3%), and lowered no highest saddle by over 0.05 eV, but in two it found only a barrier 0.3 or 0.5 eV (5 or 48%) higher. Of eight with a partial or stray path, it lowered one by 1.05 eV (75% of those barriers' mean). Of 11 with no barrier, it gave a saddle in one. ", "Energies are electronic ones, extrapolated to no smearing, with no zero-point, thermal or entropy terms and no spin–orbit coupling. They hold for this slab and coverage, and the slab's size wasn't varied for this case."], "reacting_bonds": {"mechanism_searched": "The reacting Si atom gains Cl, and its N gains H. The learned potential found no product in which those two stay apart, so they may keep a dative bond (···).", "site_and_mechanism": "directly", "bonds_to_form": ["Si81–Cl113", "N85–H114"], "bonds_to_break": ["Cl113–H114"], "bonds_free_to_break_or_stay": ["Si81–N85"]}, "outcome": "One saddle was found on the path.", "values": [{"quantity": "barrier", "definition": "The energy of the saddle less that of the adsorbed complex. The path itself starts 0.17 eV above the latter, and no barrier between those two was calculated.", "eV": {"r²SCAN+rVV10": 0.85, "CCSD(T) on a cluster": 0.99, "HSE06-D3(BJ)": 0.85, "rev-vdW-DF2": 0.85, "RPBE": 0.89, "ωB97M-V": 0.88}, "agreement": "The slab's 4 methods with dispersion span 0.03 eV, or 4% of r²SCAN+rVV10's value.", "zero_point_term_to_add_eV": {"r²SCAN+rVV10": 0.1}}, {"quantity": "saddle's energy from the gas", "definition": "The energy of the saddle less that of the reactants apart. It's negative where the saddle lies below the gas's level.", "eV": {"r²SCAN+rVV10": 0.35, "CCSD(T) on a cluster": 0.55, "HSE06-D3(BJ)": 0.35, "rev-vdW-DF2": 0.38, "RPBE": 0.72, "ωB97M-V": 0.44}, "agreement": "The slab's 4 methods with dispersion agree on the sign, and span 0.09 eV, or 26% of r²SCAN+rVV10's value. RPBE, without dispersion, has the same sign as r²SCAN+rVV10.", "zero_point_term_to_add_eV": {"r²SCAN+rVV10": 0.16}}, {"quantity": "reverse barrier", "definition": "The energy of the saddle less that of the path's end.", "eV": {"r²SCAN+rVV10": 0.08, "CCSD(T) on a cluster": 0.11, "HSE06-D3(BJ)": 0.09, "rev-vdW-DF2": 0.09, "RPBE": 0.09, "ωB97M-V": 0.1}, "agreement": "The slab's 4 methods with dispersion span 0.02 eV.", "zero_point_term_to_add_eV": {"r²SCAN+rVV10": -0.03}}, {"quantity": "adsorption energy", "definition": "The energy of the adsorbed complex less that of the reactants apart. It's negative where the gas binds, before it reacts. Only places near the reacting sites were searched.", "eV": {"r²SCAN+rVV10": -0.5, "CCSD(T) on a cluster": -0.44, "HSE06-D3(BJ)": -0.5, "rev-vdW-DF2": -0.47, "RPBE": -0.17, "ωB97M-V": -0.44}, "agreement": "The slab's 4 methods with dispersion agree on the sign, and span 0.06 eV, or 12% of r²SCAN+rVV10's value. RPBE, without dispersion, has the same sign as r²SCAN+rVV10.", "zero_point_term_to_add_eV": {"r²SCAN+rVV10": 0.06}}, {"quantity": "reaction energy", "definition": "The energy of the path's end less that of the reactants apart. It's negative where the step releases energy. The product is the minimum in which this path ends, and may not be the lowest.", "eV": {"r²SCAN+rVV10": 0.27, "CCSD(T) on a cluster": 0.44, "HSE06-D3(BJ)": 0.26, "rev-vdW-DF2": 0.29, "RPBE": 0.63, "ωB97M-V": 0.34}, "agreement": "The slab's 4 methods with dispersion agree on the sign, and span 0.08 eV, or 30% of r²SCAN+rVV10's value. RPBE, without dispersion, has the same sign as r²SCAN+rVV10.", "zero_point_term_to_add_eV": {"r²SCAN+rVV10": 0.19}}, {"quantity": "reaction energy to the lowest product found", "definition": "The same equation's energy, to the lowest product of a separate search over sites and conformers, which a learned potential proposed and DFT relaxed. No path to that product was calculated. This case's series take this value. Its route or site: directly. In it Si81 is bonded to O57, O78, F112, N85 and Cl113; N85 is bonded to H111, H114, Si61 and Si81; Cl113 is bonded to Si81; H114 is bonded to N85.", "eV": {"r²SCAN+rVV10": 0.01, "CCSD(T) on a cluster": 0.19, "HSE06-D3(BJ)": 0.05, "rev-vdW-DF2": 0.11, "RPBE": 0.61, "ωB97M-V": 0.09}, "agreement": "The slab's 4 methods with dispersion agree on the sign, and span 0.10 eV."}], "rate_constants": {"about": "log₁₀ of rates in s⁻¹ over one saddle at one site, by harmonic transition-state theory. Each takes its method's energies, and r²SCAN+rVV10's quantum vibrations of the atoms that the zero-point terms cover, with those under 50 cm⁻¹ raised to that. The spread is that of the methods with dispersion. It isn't the whole error, since tunnelling, other paths, anharmonic motion and the other atoms' entropy are left out. None is given where a barrier is too low for the theory, or from a molecule that the method binds by under 3kT. They haven't been checked against measurements, and aren't rates of growth or etching.", "tables": [{"of": "From the gas over the saddle. It's for a free site and an ideal gas at 1 Torr, and holds while adsorbed molecules mostly desorb again. None is given where they would mostly fill the site.", "rates": [{"celsius": 25, "log10_per_second": {"r²SCAN+rVV10": -6.0, "CCSD(T) on a cluster": -9.3, "HSE06-D3(BJ)": -6.0, "rev-vdW-DF2": -6.6, "RPBE": -12.3, "ωB97M-V": -7.4}, "spread_in_decades": 3.3}, {"celsius": 250, "log10_per_second": {"r²SCAN+rVV10": -2.5, "CCSD(T) on a cluster": -4.4, "HSE06-D3(BJ)": -2.5, "rev-vdW-DF2": -2.8, "RPBE": -6.1, "ωB97M-V": -3.3}, "spread_in_decades": 1.9}, {"celsius": 600, "log10_per_second": {"r²SCAN+rVV10": -0.6, "CCSD(T) on a cluster": -1.7, "HSE06-D3(BJ)": -0.6, "rev-vdW-DF2": -0.8, "RPBE": -2.7, "ωB97M-V": -1.1}, "spread_in_decades": 1.1}]}, {"of": "From the adsorbed complex over the saddle. The molecule can desorb instead, so this doesn't rank gases by how readily they react.", "rates": [{"celsius": 25, "log10_per_second": {"r²SCAN+rVV10": -4.0, "CCSD(T) on a cluster": -6.3, "HSE06-D3(BJ)": -4.0, "rev-vdW-DF2": -4.0, "RPBE": -4.6, "ωB97M-V": -4.5}, "spread_in_decades": 2.3}, {"celsius": 250, "log10_per_second": {"r²SCAN+rVV10": 2.9, "CCSD(T) on a cluster": 1.5, "HSE06-D3(BJ)": 2.9, "rev-vdW-DF2": 2.8, "RPBE": null, "ωB97M-V": 2.6}, "spread_in_decades": 1.4}, {"celsius": 600, "log10_per_second": {"r²SCAN+rVV10": 6.4, "CCSD(T) on a cluster": 5.6, "HSE06-D3(BJ)": 6.4, "rev-vdW-DF2": 6.4, "RPBE": null, "ωB97M-V": 6.2}, "spread_in_decades": 0.8}]}, {"of": "Backwards from the path's end over the saddle.", "rates": [{"celsius": 25, "log10_per_second": {"r²SCAN+rVV10": 11.7, "CCSD(T) on a cluster": 11.3, "HSE06-D3(BJ)": 11.6, "rev-vdW-DF2": 11.5, "RPBE": 11.5, "ωB97M-V": 11.4}, "spread_in_decades": 0.4}, {"celsius": 250, "log10_per_second": {"r²SCAN+rVV10": 12.1, "CCSD(T) on a cluster": 11.9, "HSE06-D3(BJ)": 12.1, "rev-vdW-DF2": 12.0, "RPBE": 12.1, "ωB97M-V": 12.0}, "spread_in_decades": 0.2}, {"celsius": 600, "log10_per_second": {"r²SCAN+rVV10": null, "CCSD(T) on a cluster": 12.3, "HSE06-D3(BJ)": null, "rev-vdW-DF2": 12.3, "RPBE": 12.3, "ωB97M-V": 12.3}}]}]}, "states": {"about": "All of these are r²SCAN+rVV10's, unless a key names another method. An atom's number is its place in the cell, and a bonded neighbour is any atom within about 1.3 times the sum of the covalent radii, which at a saddle can be a mere contact. Energies count from the surface before the step, with any arriving gas far away. An imaginary wavenumber is from DFT's curvature along a direction that the optimiser's model gave, so its size is a lower limit. Stiff vibrations are the harmonic ones above 1300 cm⁻¹, of the atoms around the reacting bonds alone. A slab's gap and edges are those of the whole thin slab at its k-points, surface states and underside included, so they aren't the material's own. Where a molecule has no bound empty level, its LUMO is a state of its box. The dipole is the whole cell's, and is positive where its positive end is on top.", "in_order": [{"state": "the surface before the step", "is": "a minimum", "lengths_Å": {"Si81–N85": 1.69}, "stiff_vibrations_per_cm": [3551], "bonded_neighbours_Å": {"Si81": "F112 1.59, O78 1.62, O57 1.62, N85 1.69", "N85": "H111 1.01, Si81 1.69, Si61 1.70"}, "bader_charges_e": {"Si81": 3.34, "N85": -2.0}, "gap_eV": {"r²SCAN+rVV10": 5.98, "HSE06-D3(BJ)": 6.91}, "band_edges_from_the_vacuum_eV": {"r²SCAN+rVV10": {"highest_filled": -7.41, "lowest_empty": -1.43}, "HSE06-D3(BJ)": {"highest_filled": -8.2, "lowest_empty": -1.29}}, "dipole_e_Å": 0.06, "angles_deg": {"Si81–N85–Si61": 134}}, {"state": "the arriving gas", "is": "a molecule of HCl", "lengths_Å": {"Cl113–H114": 1.28}, "stiff_vibrations_per_cm": [2973], "bonded_neighbours_Å": {"Cl113": "H114 1.28", "H114": "Cl113 1.28"}, "bader_charges_e": {"Cl113": -0.29, "H114": 0.29}, "homo_lumo_gap_eV": {"r²SCAN+rVV10": 7.77, "HSE06-D3(BJ)": 8.29}}, {"state": "the adsorbed complex", "is": "a minimum off the path, the lowest that was found with the gas whole, which may lie at another site", "energy_eV": -0.5, "lengths_Å": {"Cl113–H114": 1.31, "H114–O97": 1.78, "Cl113–H102": 2.32}, "stiff_vibrations_per_cm": [2515, 3548], "bonded_neighbours_Å": {"O97": "H101 0.97, Si73 1.64", "H102": "O98 0.97", "Cl113": "H114 1.31", "H114": "Cl113 1.31"}, "bader_charges_e": {"O97": -1.44, "H102": 0.63, "Cl113": -0.41, "H114": 0.4, "sum over the atoms from the gas": -0.01}, "gap_eV": {"r²SCAN+rVV10": 5.98, "HSE06-D3(BJ)": 6.94}, "dipole_e_Å": -0.11}, {"state": "the path's start", "is": "a minimum", "energy_eV": -0.33, "lengths_Å": {"Si81–Cl113": 3.75, "N85–H114": 3.63, "Cl113–H114": 1.29, "Si81–N85": 1.69}}, {"state": "the saddle", "is": "a saddle", "energy_eV": 0.35, "lengths_Å": {"Si81–Cl113": 2.66, "N85–H114": 1.05, "Cl113–H114": 2.11, "Si81–N85": 1.84}, "angles_deg": {"H114–Cl113–Si81": 55, "N85–Si81–Cl113": 77, "Cl113–H114–N85": 128, "Si81–N85–H114": 100}, "imaginary_wavenumber_per_cm": 87, "stiff_vibrations_per_cm": [1549, 3010, 3404], "bonded_neighbours_Å": {"Si81": "F112 1.58, O78 1.59, O57 1.64, N85 1.84, Cl113 2.66", "N85": "H111 1.03, H114 1.05, Si61 1.82, Si81 1.84", "Cl113": "Si81 2.66", "H114": "N85 1.05"}, "bader_charges_e": {"Si81": 3.31, "N85": -1.74, "Cl113": -0.76, "H114": 0.49, "sum over the atoms from the gas": -0.27}, "gap_eV": {"r²SCAN+rVV10": 4.85, "HSE06-D3(BJ)": 5.68}, "dipole_e_Å": -0.47}, {"state": "the path's end", "is": "a minimum", "energy_eV": 0.27, "lengths_Å": {"Si81–Cl113": 2.28, "N85–H114": 1.02, "Cl113–H114": 2.34, "Si81–N85": 1.9}, "stiff_vibrations_per_cm": [1567, 3318, 3394], "bonded_neighbours_Å": {"Si81": "F112 1.61, O78 1.61, O57 1.69, N85 1.90, Cl113 2.28", "N85": "H114 1.02, H111 1.03, Si61 1.82, Si81 1.90", "Cl113": "Si81 2.28", "H114": "N85 1.02"}, "bader_charges_e": {"Si81": 3.29, "N85": -1.68, "Cl113": -0.78, "H114": 0.45, "sum over the atoms from the gas": -0.33}, "gap_eV": {"r²SCAN+rVV10": 5.6, "HSE06-D3(BJ)": 6.46}, "dipole_e_Å": -0.22}]}, "structures": {"about": "Positions in Å of the reacting groups and the atoms that hold them, with the vacuum along +z. The minima and saddles are r²SCAN+rVV10's. The slab is periodic in its plane, so two bonded atoms may be printed a cell apart.", "the path's start": "O57 5.26 11.19 11.62; Si61 7.43 14.09 11.86; O78 3.67 13.10 12.40; Si81 5.04 12.31 12.75; N85 6.36 13.34 12.95; H111 6.55 13.56 13.92; F112 4.77 11.60 14.15; Cl113 4.16 14.87 15.36; H114 3.87 15.60 14.33", "the saddle": "O57 5.42 11.33 11.63; Si61 7.47 14.09 11.83; O78 3.73 13.10 12.32; Si81 4.95 12.26 12.90; N85 6.50 13.22 13.11; H111 7.16 12.57 13.54; F112 4.71 11.15 14.00; Cl113 4.41 13.83 14.99; H114 6.20 13.87 13.88", "the path's end": "O57 5.42 11.34 11.67; Si61 7.50 14.03 11.81; O78 3.80 13.16 12.32; Si81 4.94 12.25 13.02; N85 6.68 12.99 13.05; H111 7.29 12.16 13.10; F112 4.48 10.95 13.85; Cl113 4.66 13.43 14.95; H114 6.77 13.47 13.95"}, "run_times": ["relaxations with the learned potential PET-MAD and D3(BJ) (112 atoms): 49 s on 8 vCPUs (AMD EPYC).", "r²SCAN+rVV10 relaxation, with the learned potential PET-MAD choosing the steps, 11 runs (112 to 114 atoms): 40 to 195 s each on 16 vCPUs (AMD EPYC, AMD EPYC 9755, Intel Xeon, Intel Xeon Platinum 8488C).", "r²SCAN+rVV10 single point, with a search for lower electronic states, 14 runs (112 to 114 atoms): 46 to 137 s each on 16 vCPUs (AMD EPYC, Intel Xeon, Intel Xeon 6975P-C).", "search for the lowest product with the learned potential PET-MAD and D3(BJ), 2 runs (114 atoms): 181 to 656 s each on 16 vCPUs (AMD EPYC).", "search for the step's paths with the learned potential PET-MAD and D3(BJ) (114 atoms): 1,259 s on 16 vCPUs (AMD EPYC).", "starts for a second search with the learned potential PET-MAD and D3(BJ) (114 atoms): 175 s on 8 vCPUs (Intel Xeon).", "searches for saddles and their ends with a learned potential, and not DFT (114 atoms): 18 s on one shared H100.", "single points on a second search's paths with the learned potential PET-MAD and D3(BJ) (114 atoms): 55 s on 4 vCPUs (Intel Xeon).", "r²SCAN+rVV10 relaxation of a molecule in the DFT code, with the learned potential PET-MAD choosing the steps (2 atoms): 14 s on 8 vCPUs (AMD EPYC).", "r²SCAN+rVV10 single point of a molecule in the DFT code, with a search for lower electronic states (2 atoms): 14 s on 8 vCPUs (AMD EPYC).", "r²SCAN+rVV10 search for saddles and their ends in the DFT code, with the learned potential PET-MAD choosing the steps (114 atoms): 450 s on 16 vCPUs (AMD EPYC).", "first guesses at the step's saddles with the learned potential PET-MAD and D3(BJ) (114 atoms): 250 s on 16 vCPUs (AMD EPYC).", "relaxations with a learned potential, and not DFT (114 atoms): 56 s on one shared H100.", "checks of the proposed structures with the learned potential PET-MAD and D3(BJ) (114 atoms): 28 s on 8 vCPUs (AMD EPYC).", "rev-vdW-DF2 single point, with a search for lower electronic states, 2 runs (112 to 114 atoms): 73 to 106 s each on 16 vCPUs (Intel Xeon).", "RPBE single point, with a search for lower electronic states, 2 runs (112 to 114 atoms): 28 to 38 s each on 16 vCPUs (AMD EPYC, Intel Xeon).", "HSE06-D3(BJ) single point, with a search for lower electronic states, 2 runs (112 to 114 atoms): 150 to 195 s each on 16 vCPUs (AMD EPYC).", "ωB97M-V single point, with a search for lower electronic states, 2 runs (112 to 114 atoms): 675 to 1,248 s each on 16 vCPUs (Intel Xeon).", "rev-vdW-DF2 single point of a molecule in the DFT code, with a search for lower electronic states (2 atoms): 11 s on 8 vCPUs (AMD EPYC).", "RPBE single point of a molecule in the DFT code, with a search for lower electronic states (2 atoms): 6 s on 8 vCPUs (AMD EPYC).", "HSE06-D3(BJ) single point of a molecule in the DFT code, with a search for lower electronic states (2 atoms): 11 s on 8 vCPUs (AMD EPYC).", "ωB97M-V single point of a molecule in the DFT code, with a search for lower electronic states (2 atoms): 27 s on 8 vCPUs (AMD EPYC).", "rev-vdW-DF2 single points on 3 structures in the DFT code, with a search for lower electronic states (114 atoms): 257 s on 16 vCPUs (AMD EPYC 9755).", "RPBE single points on 3 structures in the DFT code, with a search for lower electronic states (114 atoms): 148 s on 16 vCPUs (AMD EPYC 9755).", "HSE06-D3(BJ) single points on 3 structures in the DFT code, with a search for lower electronic states (114 atoms): 40 s on one H100.", "ωB97M-V single points on 3 structures in the DFT code, with a search for lower electronic states (114 atoms): 77 s on one H100.", "r²SCAN+rVV10 force constants by finite differences in the DFT code, 4 runs (112 to 114 atoms): 342 to 1,091 s each on 16 vCPUs (AMD EPYC, AMD EPYC 9755, Intel Xeon).", "r²SCAN+rVV10 force constants by finite differences in the DFT code (2 atoms): 23 s on 8 vCPUs (AMD EPYC).", "single points of a molecule or a capped cluster in HSE06-D3(BJ), ωB97M-V, r²SCAN+rVV10, in a triple-zeta basis, in the DFT code, 6 runs (2 to 14 atoms): 3 to 29 s each on 8 vCPUs (AMD EPYC, AMD EPYC 9755, Intel Xeon).", "CCSD(T) of a molecule or a capped cluster in a triple-zeta basis, with MP2 in a quadruple-zeta one, in the DFT code, 5 runs (12 to 14 atoms): 45 to 60 s each on 16 vCPUs (AMD EPYC 9755, Intel Xeon).", "CCSD(T) of a molecule or a capped cluster in a triple-zeta basis, with MP2 in a quadruple-zeta one, in the DFT code (2 atoms): 3 s on 8 vCPUs (AMD EPYC)."]}